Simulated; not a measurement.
{"formula": "RbPbPaO5", "space_group": "C2/c", "property": "spin–orbit splittings at the band edges", "method": {"name": "r²SCAN with spin–orbit coupling", "program": "dft", "known_error": "In our tests on 11 semiconductors with no atom heavier than tellurium, r²SCAN's split-off energies were typically 5% under the measured ones (in Carrier and Wei, arXiv:cond-mat/0403409), while its gaps are usually too narrow, and its spin splittings have had only one test against measurement (Sakano et al., arXiv:1205.3005)."}, "notes": ["The bands, and so the gap, were made self-consistent with spin–orbit coupling, with no atom moved.", "The crystal has an inversion, which with time reversal keeps every level twofold, so no band's spins are split.", "The remaining notes are on the crystal's structure and ground state.", "Few compounds of Pa have been made, so a missing competing phase is likelier than usual.", "Where empty 5f levels set the gap, that in r²SCAN can be far narrower than a hybrid functional's, and we haven't tested it against measurement.", "With spin–orbit coupling a gap in r²SCAN is usually too narrow, so it needn't be nearer the real one than the gap without."], "values": {"r²SCAN_gap_without_the_coupling_eV": 1.86, "r²SCAN_gap_with_the_coupling_eV": 1.65, "valence_top_at": "Γ", "conduction_bottom_at": "Γ", "valence_spin_splitting_meV": 0, "valence_spin_splitting_coefficient_α_eV_Å": 0, "conduction_spin_splitting_meV": 0, "conduction_spin_splitting_coefficient_α_eV_Å": 0}, "structure": {"cell": {"a": 7.752, "b": 10.45, "c": 8.24, "beta": 113.91}, "sites": [["Rb", "4e", 0, 0.3275, 0.25], ["Pb", "4e", 0, 0.6865, 0.25], ["Pa", "4a", 0, 0, 0], ["O", "4e", 0, 0.0533, 0.25], ["O", "8f", 0.0899, 0.1958, 0.5983], ["O", "8f", 0.2082, 0.4351, 0.9127]], "relaxed_in": "r²SCAN", "starting_structure": "a calculated one from the Alexandria database"}, "ground_state": {"method": "r²SCAN", "program": "dft", "energy_above_hull_meV_per_atom": 101, "magnetic_order": "none"}, "notes_on_the_results": {"notes": ["Without the coupling, neither edge is a threefold level that lies clear of the other bands, so no split-off energy is given."]}, "run_times": {"this_property": ["r²SCAN+SOC single point with band energies (16 atoms, 36 k-points, with a search for the band edges over many further k-points): 31 s on 16 vCPUs (Intel Xeon)."]}}